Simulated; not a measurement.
{"formula": "LiAg(NO3)2", "space_group": "C2/c", "property": "refractive index and optical absorption", "method": {"name": "r²SCAN by independent particles, moved to HSE06's gap, without excitons, local fields, phonons or spin–orbit coupling", "program": "dft", "known_error": "In our tests on 54 crystals with direct gaps over 1.2 eV, it missed the refractive index measured below the gap by 3% on average, while Abbe numbers were about a quarter too high, and absorption near the edge was often only half the measured."}, "notes": ["Local fields, which are strong in a molecule or a molecular ion, would lower the index most along its bonds, and can halve the birefringence.", "The onsets share the error of HSE06's gap. In our tests on 80 compounds of Cu or Ag, HSE06 missed the measured gap by 0.35 eV on average, and was usually too narrow.", "Coordinates of k are in the reciprocal axes of the conventional cell.", "The remaining notes are on the crystal's structure and ground state.", "r²SCAN puts Cu's and Ag's filled d levels too high, so such a compound's gap is typically 0.8 to 1.5 eV too narrow, and can close."], "structure": {"cell": {"a": 8.199, "b": 9.785, "c": 5.987, "beta": 104.67}, "sites": [["Li", "4e", 0, 0.096, 0.25], ["Ag", "4e", 0, 0.6399, 0.25], ["N", "8f", 0.2505, 0.1365, 0.7414], ["O", "8f", 0.1193, 0.0827, 0.6172], ["O", "8f", 0.1396, 0.4367, 0.1327], ["O", "8f", 0.2309, 0.2359, 0.2567]], "relaxed_in": "r²SCAN", "starting_structure": "a calculated one from the Alexandria database"}, "values": {"refractive_index_at_long_wavelengths": 1.76, "electronic_permittivity": 3.09, "refractive_index_at_589_nm": 1.8, "refractive_index_at_589_nm_by_polarisation": {"at 27° from c": 1.51, "along b": 1.92, "at 42° from a": 1.94}, "birefringence_at_long_wavelengths": 0.385, "birefringence_at_589_nm": 0.425, "abbe_number": 23, "onset_of_direct_absorption_at_1_per_μm_eV": 3.94, "onset_above_band_gap_eV": 0.39, "onset_of_direct_absorption_at_10_per_μm_eV": 4.35, "direct_absorption_at_589_nm_per_μm": 0, "efficiency_of_an_ideal_solar_cell_0.5_μm_thick_by_direct_absorption_percent": 0.1}, "ground_state": {"method": "r²SCAN", "program": "dft", "energy_above_hull_meV_per_atom": 35, "magnetic_order": "none"}, "notes_on_the_results": {"notes": ["Every transition is moved up by 1.37 eV, which makes the least direct gap 3.56 eV, as in HSE06. That is also its band gap.", "The transition across r²SCAN's least direct gap, at the zone-boundary point k = (0, 1, 0), is forbidden or nearly so: its Kane energy 2|p|²/m is under 0.01 eV. The first transition at that point whose mean Kane energy is 1 eV or more lies 2.42 eV higher.", "Direct absorption that is under 1 per μm, but can still matter in a thick piece, begins at the least direct gap of 3.56 eV.", "Some polarisation reaches 1 per μm at 3.92 eV, and at 4.16 eV all of them do, a spread of 0.23 eV. The first polarisation lies at 52° from a and the last at 35° from c, 88° apart.", "Up to 11 eV, the mean ε₂, smoothed by 0.1 eV, has peaks of 1.9 at 4.6 eV, 1.9 at 5.1 eV, 2.7 at 6.6 eV and 2.9 at 7.7 eV."]}, "run_times": {"this_property": ["HSE06 single point with band energies (20 atoms, 48 k-points, bands at 4 k-points): 32 s on 16 vCPUs (Intel Xeon).", "r²SCAN single point with independent-particle optics (20 atoms, 80 k-points, 122 bands, k·p interpolation between the k-points): 58 s on 4 vCPUs (Intel Xeon).", "r²SCAN single point with independent-particle optics (20 atoms, 80 k-points, 1 k-point for the optics, 28 empty bands): 28 s on 4 vCPUs (Intel Xeon).", "Together these used 14 vCPU-minutes."]}}